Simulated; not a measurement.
{"material": "amorphous SiO₂/largely crystalline HfO₂ with an oxide layer of 75% Ba and 25% Ta", "family": "dipole layers between amorphous silica and largely crystalline hafnia", "design": {"dopant": "Ta", "codopant": "Ba", "share": 75}, "added_cations_1e14_per_cm2": {"Ba": 5.44, "Ta": 1.81}, "method": "Learned potentials made this structure. NEP89 quenched the two films, and PET-MAD relaxed them, and then, with every mass set to 25 u, melted the middle of the stack at 5000 K, held it at 3200 K for 4.5 ps, cooled it to 1400 K in 9 ps and then to 100 K, and relaxed it. r²SCAN at 500 eV (PAW, Γ point, dipole correction) then relaxed it for up to 12 steps, towards 0.12 eV/Å. Atoms tagged 0 stayed where the potentials put them, and those tagged 2 moved as one body. The undoped stacks' and crystalline oxides' values were calculated beforehand in the DFT code, with the same PAW files. A threshold shift is the vacuum step of a blank, which is the same stack with a layer of HfO₂, less this stack's.", "check_against_measurements": "This method missed its check: for six elements, differences between mean shifts were 0.32 V off, where 0.25 was allowed and predicting no change gives 0.44. That supports a large change's direction, and not its size. The other quantities are unchecked. No measured shift was compared for Ba.", "limits": "There is no silicon channel, gate metal or fixed charge, and the layer was put at the interface by hand. The potentials have no explicit long-range electrostatics. PET-MAD's energies favour large dipoles more than r²SCAN's do, so it probably exaggerates differences between layers. The slab's free faces can set its gap. The melt's height is fixed by an assumed volume for each oxide, which the added thickness mostly repeats.", "note": "This is one small glass. Its step scatters from glass to glass by 0.6 to 1.2 V, depending on the layer, so only the mean of many is a prediction. A state's shares are as the DFT code divides it among the atoms, and another division would give other shares.", "zero_of_the_shifts": "The blank only adds HfO₂ to HfO₂, which should shift nothing, yet its vacuum step lies 0.26 ± 0.05 V from that of the stack with no layer, for an unknown cause. So the zero of these shifts is unsure by about that much, and those from the blank were mostly more negative than the measured ones.", "threshold_shift_of_all_cells_V": {"mean": -1.09, "standard_error": 0.079, "cells": 127, "mean_from_the_stack_with_no_layer": -0.825}, "r2SCAN": {"vacuum_step_hafnia_less_silica_eV": -1.379, "slab_gap_eV": 4.181, "highest_filled_state_shares": {"O": 0.94, "Si": 0.0, "Hf": 0.06, "Ta": 0.0, "Ba": 0.0}, "lowest_empty_state_shares": {"O": 0.35, "Si": 0.03, "Hf": 0.0, "Ta": 0.59, "Ba": 0.03}, "threshold_shift_V": 0.084, "largest_force_left_eV_per_angstrom": 0.086, "dopants": {"Ba": {"effective_coordination_number": 4.98, "oxygen_bond_angstrom": 2.712, "share_of_its_oxygens_on_Si": 0.5, "share_of_its_oxygens_on_Hf": 0.5}, "Ta": {"effective_coordination_number": 4.83, "oxygen_bond_angstrom": 1.942, "share_of_its_oxygens_on_Si": 0.45, "share_of_its_oxygens_on_Hf": 0.36}}, "Si_O_Si_bridges": 42, "oxygens_on_one_Si": 13, "O_O_bonds": 0}, "structure_from_the_learned_potentials": {"cell_angstrom": [10.5, 10.5, 30.0], "elements": "O O Si O O O O Si O O O Si O O O Si O Si Si O O O O O O O Si O Si Si O O O Si O O Si O Si O Si O O O O Si O O Si O Si O O O O Si O O Si O O Si Si O O Si Si O Si Si O O O O Hf O O O O O O O O O Hf Hf O Hf Hf O O Hf O Hf O O O Hf O Hf Hf O O O O O O Hf Hf O O O Hf Hf O O Hf O Hf O O Hf O O O Hf O O O O Hf Hf O Hf O O O Hf O O O O Hf Hf O O O O Ta Ba O Ba O O O Ta Ba O O Ba Ba Ba O", "tags": "1000100110000110010010110010011010101111100110011111001110000100111100112212111222122212111221121121212122212211121212112222122111122211211121211111111111111111111", "positions_angstrom": [[6.408, 9.138, 10.048], [10.329, 9.98, 5.616], [3.38, 1.358, 6.319], [6.757, 5.049, 8.513], [0.938, 9.275, 9.926], [6.169, 8.656, 5.816], [4.841, 9.188, 7.998], [1.609, 8.688, 11.294], [3.818, 5.179, 12.329], [3.032, 5.545, 5.391], [8.821, 7.913, 5.692], [7.364, 7.682, 6.359], [7.902, 3.769, 6.544], [8.571, 7.514, 10.422], [3.184, 1.903, 10.458], [0.332, 0.782, 6.434], [10.494, 8.426, 7.724], [4.262, 2.072, 9.274], [10.331, 9.633, 8.813], [9.469, 2.91, 8.54], [9.056, 4.412, 10.741], [4.723, 3.605, 9.14], [4.584, 6.121, 9.903], [5.542, 1.019, 9.413], [10.488, 4.592, 6.836], [1.016, 7.548, 5.425], [10.147, 3.607, 9.84], [3.54, 8.05, 6.053], [9.413, 3.357, 6.979], [4.068, 6.559, 11.414], [0.48, 5.015, 18.797], [0.295, 0.471, 8.038], [0.147, 2.38, 10.782], [10.304, 8.426, 6.094], [2.762, 7.522, 11.259], [1.853, 0.997, 5.999], [9.216, 7.755, 11.942], [5.176, 3.122, 13.682], [3.072, 0.746, 11.63], [0.744, 6.167, 16.408], [0.501, 2.437, 12.407], [9.912, 2.078, 6.112], [6.963, 6.157, 6.056], [6.227, 4.518, 11.13], [0.824, 4.607, 9.316], [3.625, 4.202, 6.157], [1.872, 6.428, 7.556], [0.322, 8.008, 12.009], [7.76, 8.485, 9.412], [3.802, 9.951, 10.442], [5.604, 4.851, 9.68], [8.403, 8.94, 12.629], [3.558, 1.579, 7.926], [3.666, 2.724, 5.467], [4.434, 0.809, 12.518], [5.066, 9.916, 9.461], [2.062, 10.003, 12.156], [4.324, 0.111, 5.852], [2.386, 6.914, 6.073], [5.187, 4.408, 6.524], [7.48, 7.823, 7.959], [9.074, 4.718, 12.355], [4.714, 9.126, 6.397], [2.556, 3.998, 7.38], [9.063, 6.307, 12.689], [0.837, 4.786, 17.19], [5.179, 1.474, 13.805], [2.03, 1.937, 12.646], [6.7, 4.818, 6.902], [1.29, 4.928, 7.792], [7.755, 4.199, 13.16], [8.791, 9.79, 9.304], [6.428, 5.675, 24.545], [1.178, 8.429, 22.784], [3.087, 2.826, 18.556], [1.17, 5.702, 22.593], [1.163, 2.384, 19.1], [2.801, 1.478, 17.165], [4.334, 0.884, 15.068], [4.682, 8.431, 22.772], [4.681, 0.456, 22.588], [6.429, 0.425, 24.54], [7.709, 7.106, 18.674], [2.926, 5.677, 24.539], [9.931, 9.549, 23.082], [8.177, 1.712, 24.177], [3.116, 1.794, 20.434], [8.177, 6.961, 24.174], [9.858, 3.253, 19.237], [6.501, 1.793, 20.581], [4.778, 4.294, 18.813], [4.678, 1.714, 24.171], [4.677, 3.18, 22.782], [4.785, 0.673, 20.494], [6.398, 4.453, 20.84], [9.928, 8.114, 24.609], [8.095, 4.414, 18.878], [8.326, 0.509, 20.516], [6.426, 8.116, 24.596], [4.745, 5.648, 20.411], [4.678, 6.966, 24.166], [3.304, 9.055, 16.995], [6.426, 2.866, 24.606], [6.66, 0.878, 13.774], [1.174, 3.177, 22.781], [9.925, 5.672, 24.545], [8.184, 8.426, 22.784], [2.926, 8.82, 19.058], [9.923, 4.296, 23.074], [9.925, 2.864, 24.602], [9.789, 7.026, 20.476], [1.335, 10.035, 18.887], [8.125, 5.913, 20.377], [2.925, 4.297, 23.074], [3.017, 9.739, 20.919], [2.931, 8.116, 24.596], [6.346, 8.359, 19.405], [9.931, 0.424, 24.554], [6.49, 3.122, 19.055], [9.941, 9.856, 20.922], [2.926, 2.865, 24.602], [2.931, 9.548, 23.071], [8.184, 0.45, 22.596], [4.679, 5.701, 22.589], [9.856, 4.487, 20.937], [1.176, 1.712, 24.174], [2.932, 0.424, 24.538], [4.94, 1.727, 18.531], [7.829, 9.881, 18.769], [8.389, 1.791, 18.811], [4.382, 0.263, 16.966], [6.428, 4.297, 23.076], [8.174, 3.173, 22.782], [1.175, 6.963, 24.173], [2.887, 4.916, 20.848], [9.898, 1.844, 20.753], [8.175, 5.7, 22.593], [0.961, 5.933, 20.526], [6.961, 2.428, 16.942], [6.486, 9.735, 20.967], [1.174, 0.454, 22.593], [1.842, 7.23, 19.315], [6.435, 9.549, 23.071], [1.162, 0.755, 20.462], [6.402, 6.994, 20.864], [4.814, 9.806, 18.958], [10.25, 3.588, 16.951], [9.252, 0.218, 16.333], [7.741, 0.667, 17.208], [8.021, 0.988, 11.677], [5.806, 5.722, 14.671], [1.109, 0.788, 15.117], [4.564, 7.226, 19.076], [6.325, 10.08, 16.562], [2.401, 4.274, 17.234], [5.624, 4.846, 13.005], [10.02, 8.212, 18.11], [5.362, 7.028, 12.291], [10.024, 1.47, 13.224], [8.087, 4.44, 15.75], [6.324, 8.756, 13.932], [3.653, 6.325, 16.414], [10.485, 3.989, 12.846]]}, "structure_after_r2SCAN": {"cell_angstrom": [10.5, 10.5, 30.0], "elements": "O O Si O O O O Si O O O Si O O O Si O Si Si O O O O O O O Si O Si Si O O O Si O O Si O Si O Si O O O O Si O O Si O Si O O O O Si O O Si O O Si Si O O Si Si O Si Si O O O O Hf O O O O O O O O O Hf Hf O Hf Hf O O Hf O Hf O O O Hf O Hf Hf O O O O O O Hf Hf O O O Hf Hf O O Hf O Hf O O Hf O O O Hf O O O O Hf Hf O Hf O O O Hf O O O O Hf Hf O O O O Ta Ba O Ba O O O Ta Ba O O Ba Ba Ba O", "tags": "1000100110000110010010110010011010101111100110011111001110000100111100112212111222122212111221121121212122212211121212112222122111122211211121211111111111111111111", "positions_angstrom": [[6.408, 9.115, 10.056], [10.329, 9.98, 5.616], [3.38, 1.358, 6.319], [6.757, 5.049, 8.513], [0.959, 9.281, 9.914], [6.169, 8.656, 5.816], [4.841, 9.188, 7.998], [1.731, 8.663, 11.228], [3.851, 5.143, 12.455], [3.032, 5.545, 5.391], [8.821, 7.913, 5.692], [7.364, 7.682, 6.359], [7.902, 3.769, 6.544], [8.629, 7.472, 10.337], [3.14, 1.896, 10.433], [0.332, 0.782, 6.434], [10.494, 8.426, 7.724], [4.248, 2.07, 9.278], [10.331, 9.633, 8.813], [9.469, 2.91, 8.54], [9.088, 4.457, 10.721], [4.723, 3.605, 9.14], [4.61, 6.057, 9.943], [5.517, 1.001, 9.441], [10.488, 4.592, 6.836], [1.016, 7.548, 5.425], [10.156, 3.616, 9.83], [3.54, 8.05, 6.053], [9.413, 3.357, 6.979], [4.16, 6.475, 11.47], [0.384, 4.164, 18.446], [0.295, 0.471, 8.038], [0.141, 2.39, 10.776], [10.304, 8.426, 6.094], [2.921, 7.521, 11.336], [1.853, 0.997, 5.999], [9.367, 7.737, 11.808], [5.304, 2.936, 13.737], [3.028, 0.773, 11.636], [0.522, 5.252, 16.024], [0.487, 2.47, 12.401], [9.912, 2.078, 6.112], [6.963, 6.157, 6.056], [6.251, 4.374, 11.101], [0.842, 4.604, 9.315], [3.625, 4.202, 6.157], [1.872, 6.428, 7.556], [0.488, 7.813, 11.869], [7.766, 8.477, 9.404], [3.742, 9.911, 10.394], [5.634, 4.808, 9.682], [8.688, 9.03, 12.428], [3.558, 1.579, 7.926], [3.666, 2.724, 5.467], [4.44, 0.824, 12.424], [5.046, 9.894, 9.468], [2.056, 9.982, 12.15], [4.324, 0.111, 5.852], [2.386, 6.914, 6.073], [5.187, 4.408, 6.524], [7.48, 7.823, 7.959], [9.135, 4.76, 12.331], [4.714, 9.126, 6.397], [2.556, 3.998, 7.38], [9.072, 6.355, 12.649], [0.775, 3.914, 16.863], [5.247, 1.256, 13.755], [1.996, 1.91, 12.626], [6.7, 4.818, 6.902], [1.29, 4.928, 7.792], [7.82, 4.196, 13.11], [8.786, 9.792, 9.292], [6.384, 4.76, 24.194], [1.134, 7.514, 22.433], [3.047, 2.061, 18.274], [1.125, 4.786, 22.242], [1.146, 1.585, 18.849], [2.682, 0.691, 16.924], [4.419, 0.544, 14.952], [4.638, 7.516, 22.422], [4.636, -0.459, 22.237], [6.384, -0.49, 24.189], [7.645, 6.225, 18.33], [2.881, 4.761, 24.188], [9.886, 8.634, 22.731], [8.132, 0.797, 23.826], [3.086, 0.924, 20.121], [8.133, 6.046, 23.824], [9.817, 2.362, 18.936], [6.46, 0.885, 20.247], [4.751, 3.431, 18.533], [4.634, 0.799, 23.82], [4.632, 2.264, 22.431], [4.73, -0.222, 20.151], [6.369, 3.573, 20.521], [9.884, 7.199, 24.258], [8.058, 3.534, 18.55], [8.286, -0.397, 20.176], [6.382, 7.201, 24.246], [4.693, 4.784, 20.078], [4.633, 6.051, 23.815], [3.211, 8.254, 16.598], [6.381, 1.951, 24.255], [6.729, 0.673, 13.653], [1.13, 2.262, 22.431], [9.881, 4.757, 24.194], [8.14, 7.511, 22.433], [2.879, 7.939, 18.66], [9.879, 3.381, 22.724], [9.88, 1.949, 24.251], [9.73, 6.137, 20.156], [1.292, 9.202, 18.539], [8.074, 5.034, 20.04], [2.88, 3.382, 22.724], [2.976, 8.84, 20.552], [2.887, 7.2, 24.245], [6.266, 7.468, 19.057], [9.887, -0.492, 24.203], [6.433, 2.258, 18.766], [9.885, 8.941, 20.56], [2.881, 1.95, 24.251], [2.887, 8.633, 22.72], [8.139, -0.465, 22.246], [4.635, 4.786, 22.238], [9.825, 3.601, 20.601], [1.132, 0.797, 23.823], [2.888, -0.491, 24.188], [4.868, 0.895, 18.216], [7.747, 9.018, 18.408], [8.38, 0.903, 18.5], [4.268, -0.483, 16.658], [6.384, 3.382, 22.725], [8.13, 2.258, 22.431], [1.13, 6.048, 23.822], [2.828, 4.023, 20.464], [9.859, 0.94, 20.438], [8.131, 4.785, 22.242], [0.911, 5.064, 20.171], [6.915, 1.651, 16.695], [6.426, 8.826, 20.615], [1.129, -0.461, 22.242], [1.732, 6.393, 18.957], [6.39, 8.634, 22.72], [1.148, -0.111, 20.124], [6.369, 6.111, 20.527], [4.754, 8.957, 18.576], [10.257, 2.643, 16.626], [9.088, -0.613, 15.918], [7.659, -0.124, 16.904], [8.038, 0.985, 11.542], [5.874, 5.517, 14.639], [0.857, 0.464, 15.002], [4.466, 6.401, 18.846], [6.213, 9.352, 16.245], [2.361, 3.51, 16.881], [5.737, 4.666, 13.007], [9.943, 7.406, 17.843], [5.52, 6.858, 12.266], [9.942, 1.571, 13.206], [8.03, 3.756, 15.682], [6.687, 8.467, 13.804], [3.119, 5.689, 15.394], [10.557, 4.052, 12.805]]}, "run_times": ["melt and quench of 2 cells with the learned potential PET-MAD, 64 runs (163 atoms): 2,052 to 5,131 s each on 4 vCPUs (AMD EPYC, Intel Xeon).", "r²SCAN relaxation, 128 runs (163 atoms): 124 to 1,197 s each on 16 vCPUs (AMD EPYC, Intel Xeon).", "HSE06 single point, 4 runs (163 atoms): 412 to 1,347 s each on 16 vCPUs (AMD EPYC, Intel Xeon)."]}